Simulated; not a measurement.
{"formula": "ZrS2", "space_group": "I4/m", "property": "electric field gradients and quadrupole couplings", "method": {"name": "r²SCAN+rVV10", "program": "dft", "known_error": "In our tests on 74 crystals, 83 quadrupole couplings of various elements lay typically 10% from the measured ones, and within 25% four times in five, though small ones can be far off."}, "notes": ["The gradients are for atoms at rest. Vzz is the tensor's principal value of largest size. A coupling is the size of eQVzz/h, for the isotope's tabulated quadrupole moment Q (Stone, IAEA, INDC(NDS)-0833, 2021). A site's number counts its element's sites in the structure's order.", "The remaining notes are on the crystal's structure and ground state.", "The gap in r²SCAN+rVV10 is typically 20 to 30% too narrow, by our tests."], "caution": "The crystal's structure or ground state is in some doubt; see the notes after the results.", "structure": {"cell": {"a": 13.18, "c": 3.705}, "sites": [["Zr", "8h", 0.1604, 0.3313, 0], ["S", "8h", 0.038, 0.6672, 0], ["S", "8h", 0.3027, 0.6488, 0]], "relaxed_in": "r²SCAN+rVV10", "starting_structure": "a calculated one from the Open Quantum Materials Database"}, "values": {"sites": {"Zr": {"Vzz_1e21_V_per_m2": 2.41, "asymmetry": 0.42, "isotope": "91Zr", "quadrupole_coupling_size_MHz": 10.3, "highest_NQR_line_MHz": 2.98}, "S1": {"Vzz_1e21_V_per_m2": 1.7, "asymmetry": 0.51, "Vzz_axis": "at right angles to c (towards a neighbouring Zr)", "isotope": "33S", "quadrupole_coupling_size_MHz": 2.85, "highest_NQR_line_MHz": 1.48}, "S2": {"Vzz_1e21_V_per_m2": 0.36, "asymmetry": 0.17, "Vzz_axis": "at right angles to c", "isotope": "33S", "quadrupole_coupling_size_MHz": 0.608, "highest_NQR_line_MHz": 0.306}}}, "ground_state": {"method": "r²SCAN+rVV10", "program": "dft", "energy_above_hull_meV_per_atom": 65, "magnetic_order": "none"}, "notes_on_the_results": {"notes": ["By Löwdin's projections, S1's p orbital along the axis of Vzz holds 1.54 electrons, and the two across it 1.60 each on average; S2's p orbital along the axis of Vzz holds 1.54 electrons, and the two across it 1.54 each on average. These counts move charge from anions to cations, so they compare only between sites with like neighbours, and to about 0.03 electron. In our tests an imbalance of under 0.2 electron followed the gradient poorly.", "The remaining notes are on the crystal's structure and ground state.", "The crystal lies 65 meV per atom above another structure of this formula, in space group P-3m1."]}, "run_times": {"this_property": ["r²SCAN+rVV10 single point with electric field gradients (12 atoms, 135 k-points): 21 s on 4 vCPUs (AMD EPYC).", "r²SCAN+rVV10 single point (12 atoms, 135 k-points): 27 s on 4 vCPUs (AMD EPYC).", "Together these used 3.2 vCPU-minutes."]}}